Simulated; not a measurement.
{"formula": "LiYF4", "space_group": "I4_1/a", "property": "a calculation that gave no result", "of": "the optical frequencies, with the atoms that move in each", "method": {"name": "lattice dynamics at Γ, starting from the crystal as relaxed in SCAN", "program": "VASP 6.6.1", "in_general": "The harmonic frequencies at the zone centre of the primitive cell are calculated in the ground state's own method and magnetic order, for a metal or an insulator. They leave out the longitudinal shift, anharmonicity and the rest of the zone, so they can't show that a crystal is stable. Against 15 or more crystals' measurements, r²SCAN's and HSE06's highest frequency was typically 2 or 3% off, more if soft. Our DFT code gives the force constants, or VASP the forces on displaced atoms, from which our own scripts take them. The scripts impose the crystal's symmetry and the acoustic sum rule, and find the modes."}, "notes": ["Its times may leave out other runs that it had begun."], "structure": {"origin_choice": 2, "cell": {"a": 5.149, "c": 10.706}, "sites": [["Li", "4a", 0, 0.25, 0.125], ["Y", "4b", 0, 0.25, 0.625], ["F", "16f", 0.1634, 0.0301, 0.7937]], "relaxed_in": "SCAN", "starting_structure": "a measured one from the Crystallography Open Database"}, "notes_on_the_results": {"notes": ["VASP's forces in the displaced cells contradict one another, since two force constants that have to be equal differ by 1.3 eV/Å²."]}, "run_times": {"this_calculation": ["VASP, SCAN forces in one displaced cell for Γ phonons, 10 runs (12 atoms, 75 k-points): 67 s to 3.3 min each on 16 vCPUs, summing to 19 min."]}}